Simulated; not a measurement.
{"property": "core-level binding energies and their shifts (XPS)", "surface": "bare Cu(111)", "species": "Si(OMe)4 (tetramethoxysilane), adsorbed whole. 2 of its O are each bonded to 1 Cu of the surface.", "structure_from": "r²SCAN+rVV10 in our DFT code relaxed it, after a search with a learned potential. It's the lowest structure found in which the adsorbate stays whole, and its reactions, which may lead lower, weren't searched for. In that functional it lies at -1.05 eV from the clean slab and the free adsorbate.", "series": ["Core levels after adsorption of the methoxysilanes on bare Cu(111), changing the number of methoxy groups", "Core levels after adsorption of the compounds SiX4 on bare Cu(111), changing the ligands", "Core levels after adsorption of the compounds M(OMe)4 on bare Cu(111), changing the central atom M", "Core levels after adsorption of Si(OMe)4 on the metals, nitrides and oxides that meet in selective deposition, changing the surface"], "slab": "The slab was cut from the bulk crystal, with 4 atomic layers. The lowest 2 are held at the bulk's places. Here its cell has 64 Cu, Si, 4 C, 4 O and 12 H in all, on 0.88 nm², which makes 1.14 of the added species per nm².", "definition": "A binding energy is the energy that takes one electron out of that atom's core shell, with the other electrons relaxed and the nuclei held, as in the main line of an X-ray photoelectron spectrum (XPS). It counts from the Fermi level. For a shift from a gas, the clean face's work function is added. A shift is this line less the other, so that a positive one is a higher binding energy. Its initial-state part is the change in the depth of the shell's Kohn–Sham level without a hole, and its final-state part is the rest, which is negative where the hole is better screened. Satellites, multiplets and vibrations are left out.", "method": "Plane-wave PAW DFT in VASP 6.6.1, in r²SCAN, RPBE and PBEsol, all on that one structure, with a cutoff of 450 eV, real-space projectors, Gaussian smearing of 0.15 eV, a shifted 4×4 mesh, and the Coulomb kernel cut off across the vacuum. The PAW files are Cu, Si_GW, C, O and H. Each energy is the difference of two self-consistent total energies, with and without the hole (ΔSCF). The hole is spherical and has no spin, and the rest of the core is frozen. The runs have no spin. The electron goes to the Fermi level. Our own classical correction, for a charge and its mirror image with the calculated dipole, takes out the repulsion of the hole's periodic images. Charges are Bader's, from critic2, and count the hole's own. They're only a rough guide to a shift, since a hole makes its atom's basin swell, and the border between two atoms of one element moves easily. So a species' gain of Bader electrons overstates what the hole draws from the slab, most of all where its atom is bonded to the surface. A bond here is a distance within about 0.4 Å of the sum of two covalent radii.", "scale": "The calculation gives only differences, so each functional is made to match one measured line of each element, which no shift depends on: Si 2p3/2 at 107.1 eV in SiH4 gas (our estimate from the 107.3 eV that Ozaki et al., 2016 give for Si 2p, which we take for the doublet's centre); O 1s at 539.9 eV in H2O gas (as given by Ozaki et al., 2016); C 1s at 290.84 eV in CH4 gas (as given by Wang and Chong, 2025); Cu 2p3/2 at 932.7 eV from the Fermi level in copper (as given by the X-Ray Data Booklet).", "known_errors": "Our lab check was on faces of metals, clean and with atoms or small molecules. r²SCAN missed 19 measured shifts of the substrate's own top atoms by 0.07 eV on average, or 20% of their mean size (RPBE by 0.06 eV and PBEsol by 0.06 eV), and by 0.1 at most, and had the right sign in 15 of the 15 of 0.2 eV or more. It missed 34 binding energies by 0.20 eV on average, or 0.05% (RPBE by 0.26 eV and PBEsol by 0.27 eV), and by 0.7 at most. In a change of those from one species or surface to another it missed by 0.29 eV, or 23% of the changes' mean size. That met our own marks. It had no case like this one, with such a species on this sort of substrate, so these values' errors may be larger. On the molecules by which we chose the PAW files, r²SCAN's shifts differed on average from those of all-electron PySCF, whose whole core relaxes, by 0.18 eV for Si (7%; 6 molecules; 0.11 eV in the final-state part alone), 0.03 eV for O (2%; 8 molecules; 0.05 eV in the final-state part alone), 0.05 eV for C (1%; 10 molecules; 0.03 eV in the final-state part alone) and 0.09 eV for Cu (16%; 3 molecules; 0.10 eV in the final-state part alone). In tests on Al, Cu or Ru, a line moved by 0.02 eV on average and 0.07 at most with the holes twice as far apart, at the same coverage (6 holes, in PBEsol); by 0.01 eV on average and 0.02 at most with a finer k-mesh (6 holes, in PBEsol); by 0.04 eV on average and 0.14 at most with a cutoff of 600 eV and exact projectors (6 holes, in r²SCAN). At the top of a tall species the holes' distance moved one by 0.11 eV. No thicker slab of a metal was tested. No shift of a surface species from a free molecule was checked against measurements, and such a one also has the error of the face's vacuum level. The lines are for this coverage, and include the field of the species in the other cells. In three PBEsol tests outside metals, a quarter of the coverage moved a line by 0.14 to 0.37 eV, or 14 to 27% of the species' change to the vacuum level. A line also depends on its structure: bonds 0.02 Å shorter moved one molecule's Hf 4f by 0.22 eV.", "substrate": {"about": "Its own lines are of a hole in a supercell of 64 atoms of the bulk crystal, at the slab's calculated lattice. The scales' crystals have lattices of their own, so even a pure metal's line can differ a little from the one that sets its scale.", "binding_energy_eV": {"Cu 2p3/2": {"r²SCAN": 932.8, "RPBE": 932.81, "PBEsol": 932.81}}, "clean_face's_work_function_eV": {"r²SCAN": 4.85, "RPBE": 4.61, "PBEsol": 4.92}, "work_function_with_the_species_in_r²SCAN_eV": 3.91}, "lines": [{"line": "Si 2p3/2", "atom": "Si1", "which_is": "Si in Si(OMe)4, bonded to 4 O", "atoms_like_it_with_itself": 1, "bond_lengths_ang": {"O": [1.62, 1.62, 1.64, 1.64]}, "height_over_the_clean_face's_outermost_heavy_atom_ang": 3.3, "doubt": "With a hole in every cell the work function is under 2 eV, so the species probably draws too many electrons. In one such test, putting the holes twice as far apart cut those by 30%, and the line by 0.11 eV.", "binding_energy_eV": {"r²SCAN": 103.02, "RPBE": 102.9, "PBEsol": 102.71}, "shifts": [{"from": "free Si(OMe)4's Si bonded to 4 O", "eV": {"r²SCAN": 0.12, "RPBE": -0.05, "PBEsol": 0.03}, "initial-state_part_in_r²SCAN_eV": 1.81, "final-state_part_in_r²SCAN_eV": -1.69}], "in_r²SCAN": {"bader_charge_without_and_with_the_hole_e": [3.19, 3.37], "species'_gain_of_bader_electrons_with_the_hole": 0.37, "correction_for_the_hole's_images_already_included_eV": -0.14}}, {"line": "O 1s", "atom": "O2", "which_is": "O in Si(OMe)4, bonded to C and Si, and to Cu of the surface", "atoms_like_it_with_itself": 2, "bond_lengths_ang": {"C": [1.44], "Si": [1.64], "surface Cu": [2.26]}, "height_over_the_clean_face's_outermost_heavy_atom_ang": 2.3, "binding_energy_eV": {"r²SCAN": 532.97, "RPBE": 532.91, "PBEsol": 532.92}, "shifts": [{"from": "free Si(OMe)4's O bonded to C and Si", "eV": {"r²SCAN": -0.18, "RPBE": -0.38, "PBEsol": -0.26}, "initial-state_part_in_r²SCAN_eV": 2.15, "final-state_part_in_r²SCAN_eV": -2.33}], "in_r²SCAN": {"bader_charge_without_and_with_the_hole_e": [-1.38, -0.82], "species'_gain_of_bader_electrons_with_the_hole": 0.34, "correction_for_the_hole's_images_already_included_eV": -0.07}}, {"line": "C 1s", "atom": "C3", "which_is": "C in Si(OMe)4, bonded to 3 H and O", "atoms_like_it_with_itself": 4, "bond_lengths_ang": {"H": [1.09, 1.09, 1.1], "O": [1.43]}, "height_over_the_clean_face's_outermost_heavy_atom_ang": 3.8, "doubt": "With a hole in every cell the work function is under 2 eV, so the species probably draws too many electrons. In one such test, putting the holes twice as far apart cut those by 30%, and the line by 0.11 eV.", "binding_energy_eV": {"r²SCAN": 286.99, "RPBE": 286.95, "PBEsol": 286.79}, "shifts": [{"from": "free Si(OMe)4's C bonded to 3 H and O", "eV": {"r²SCAN": -0.4, "RPBE": -0.56, "PBEsol": -0.48}, "initial-state_part_in_r²SCAN_eV": 1.29, "final-state_part_in_r²SCAN_eV": -1.69}], "in_r²SCAN": {"bader_charge_without_and_with_the_hole_e": [0.46, -0.62], "species'_gain_of_bader_electrons_with_the_hole": 0.4, "range_of_the_like_atoms'_initial-state_shifts_from_this_one_eV": [0.0, 0.26], "correction_for_the_hole's_images_already_included_eV": -0.16}}, {"line": "O 1s", "atom": "O4", "which_is": "O in Si(OMe)4, bonded to C and Si", "atoms_like_it_with_itself": 2, "bond_lengths_ang": {"C": [1.43], "Si": [1.62]}, "height_over_the_clean_face's_outermost_heavy_atom_ang": 4.3, "doubt": "With a hole in every cell the work function is under 2 eV, so the species probably draws too many electrons. In one such test, putting the holes twice as far apart cut those by 30%, and the line by 0.11 eV.", "binding_energy_eV": {"r²SCAN": 533.17, "RPBE": 533.14, "PBEsol": 533.11}, "shifts": [{"from": "free Si(OMe)4's O bonded to C and Si", "eV": {"r²SCAN": 0.02, "RPBE": -0.15, "PBEsol": -0.08}, "initial-state_part_in_r²SCAN_eV": 1.5, "final-state_part_in_r²SCAN_eV": -1.48}], "in_r²SCAN": {"bader_charge_without_and_with_the_hole_e": [-1.38, -0.79], "species'_gain_of_bader_electrons_with_the_hole": 0.39, "correction_for_the_hole's_images_already_included_eV": -0.21}}, {"line": "Cu 2p3/2", "atom": "Cu5", "which_is": "surface Cu bonded to 9 Cu, and to O of the species", "atoms_like_it_with_itself": 2, "bond_lengths_ang": {"Cu": "2.53 to 2.55", "species O": [2.26]}, "height_over_the_clean_face's_outermost_heavy_atom_ang": 0.1, "binding_energy_eV": {"r²SCAN": 932.46, "RPBE": 932.46, "PBEsol": 932.45}, "shifts": [{"from": "the substrate's own line", "eV": {"r²SCAN": -0.34, "RPBE": -0.35, "PBEsol": -0.36}, "initial-state_part_in_r²SCAN_eV": -0.4, "final-state_part_in_r²SCAN_eV": 0.06}], "in_r²SCAN": {"bader_charge_without_and_with_the_hole_e": [0.13, 0.62], "correction_for_the_hole's_images_already_included_eV": 0.0}}], "agreement_of_the_functionals": {"shifts_whose_sign_they_agree_on": 3, "shifts_whose_sign_they_disagree_on": 0, "other_shifts_within_0.1_eV_of_zero_in_one_or_more": 2, "their_mean_span": "0.14 eV, or 67% of the shifts' mean size"}, "clean_face's_top_atoms'_binding_energies_in_r²SCAN_eV": ["Cu bonded to 9 Cu, 0.0 Å deep: 932.48", "Cu bonded to 12 Cu, 2.0 Å deep: 932.77"], "structure": {"about": "In Å, with z along the outward normal. The atoms with lines are numbered, and the rest of the species and the slab's nearest atoms follow.", "cell_ang": [[10.07, 0.0, 0.0], [-5.035, 8.721, 0.0], [0.0, 0.0, 21.0]], "atoms": ["Si1 0.00 0.00 0.00", "O2 -0.64 1.12 -1.01", "C3 -2.28 -1.27 0.43", "O4 1.12 0.64 0.97", "Cu5 -0.63 1.11 -3.27", "C 2.28 1.27 0.42", "H 2.87 1.65 1.25", "H 2.88 0.57 -0.16", "H 2.00 2.11 -0.23", "O -1.12 -0.63 0.98", "H -2.86 -1.66 1.26", "H -2.89 -0.55 -0.14", "H -2.00 -2.09 -0.24", "C 1.26 -2.27 -0.39", "O 0.64 -1.13 -1.01", "H 0.68 -3.16 -0.63", "H 1.31 -2.14 0.69", "H 2.27 -2.38 -0.80", "C -1.27 2.27 -0.39", "H -2.28 2.36 -0.79", "H -1.31 2.14 0.69", "H -0.69 3.16 -0.64", "Cu 0.65 -1.10 -3.27", "Cu -0.60 -0.36 -5.33", "Cu -1.86 1.80 -5.36", "Cu -1.89 3.29 -3.38", "Cu 0.65 3.29 -3.36", "Cu 0.64 1.81 -5.36", "Cu -3.16 1.09 -3.37", "Cu -1.91 -1.10 -3.37", "Cu 1.92 1.11 -3.37", "Cu -3.13 5.44 -3.38", "Cu 3.18 -1.09 -3.36", "Cu 4.40 5.44 -3.37", "Cu -4.40 3.27 -3.35", "Cu 4.42 -3.26 -3.35", "Cu -3.14 -3.27 -3.34", "Cu 3.16 3.27 -3.34", "Cu -5.65 1.09 -3.34", "Cu -0.61 4.00 -5.39", "Cu 5.67 -1.09 -3.34", "Cu 1.90 -0.37 -5.36"]}, "run_times": ["the ground state of a slab in VASP, in PBEsol and then RPBE and then r²SCAN (85 atoms): 2,124 s on 16 vCPUs (Intel Xeon).", "a core hole of a slab in VASP, in PBEsol and then RPBE and then r²SCAN, 5 runs (85 atoms): 2,111 to 3,132 s each on 16 vCPUs (AMD EPYC, Intel Xeon)."]}